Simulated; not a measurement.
{"material": "amorphous Si₀.₈Zr₀.₂O₂ on monolayer WSe₂", "family": "amorphous insulators on monolayer channels", "design": {"channel": "WSe2", "host": "Si", "guest": "Zr", "share": 0.2, "nitrogen": 0}, "what": "one periodic stack of amorphous Si₀.₈Zr₀.₂O₂ and monolayer WSe₂, with two interfaces", "formula": "W12Zr9H8O94Se24Si36", "method": "A stack is periodic, with one perfect trigonal prismatic sheet of 12 formula units between the two faces of a film of the insulator. The film was melted and quenched alone by the learned potential PET-MAD, with every mass set to 25 u, and four hydrogens on each face, which extra anions balance (two H₂O in an oxide). Restraints kept it within 21 Å, the anions apart, and each hydrogen on an anion near its face. That potential, with D3's dispersion, laid the sheet on the film and set the stack's height. Then r²SCAN+rVV10 relaxed its atoms for up to about eight steps at Γ, and r²SCAN at one other k-point lined up the sheet and the film's middle by the potentials at their atoms. The insulator's edges are medians over 6 cells of the glass alone, which PET-MAD quenched and r²SCAN relaxed. They are from PBE0 with 1/ε∞ of exact exchange, in one snapshot of PET-MAD's zero-point and 300 K vibrations. The sheet is cut from the 2H crystal, as r²SCAN+rVV10 relaxes that. Its edges are the free sheet's in HSE06, each moved as spin–orbit coupling moves r²SCAN's. The code is our DFT code, but for the crystal, the spin–orbit shifts and the glass's ε∞, which are VASP's.", "check_against_measurements": {"summary": "This method failed its check, against 20 barriers for holes by photoemission on MoS₂ and WS₂ of one or more layers. A change of insulator was 1.31 eV off (root mean square), where 0.5 was allowed and predicting no change gives 1.28. The values were 1.0 eV off, and the worst, one each of TiO₂ and ZnO, 2.5 eV. Three changes of channel on silica were 0.95 eV off, against 0.57. Six conduction edges by internal photoemission were from 0.4 eV too low to 1.4 eV too high. These figures are from before hydrogen was tethered to the anions in the melt. The channel's gap, which the barrier for electrons subtracts, is unchecked, as are the density, the permittivity and the bonds.", "properties": {}}, "caveats": ["The barriers rest on the dipoles of the film's faces, which the potential and the assumed amount of hydrogen set, and the standard errors leave that out. The potential feels no long-range field, and nothing keeps a film unpolarised. So a stack's barriers are for the film's middle, between faces whose own can differ by 2 eV. An insulator that is grown on a sheet may meet it quite differently, and its screening of the sheet's gap isn't included.", "A stack has a gap if r²SCAN gives it over 0.3 eV at its one k-point. The others are averaged in, and the mean is unsound if they are the majority.", "By our own rule, a cell is partly crystallised if its cations' strongest Bragg peak is over half a perfect crystal's. Glassy ones have 0.15 to 0.4 of it, and some lie between.", "The hybrid's gaps of these glasses can miss those of real films by about 2 eV either way. Silica's is 9.9 eV against a measured 8.9 (Afanas'ev and Stesmans, 2000).", "The quick quench leaves defects in some films, such as molecules of water, or silicon with under four anions."], "against_photoemission": "This very pair wasn't compared. In the check's SiO₂ on multilayer WSe₂, the insulator's conduction edge over the channel's valence edge is 0.41 eV below one group's measured value. This design may miss by another amount.", "this_stack": {"electron_barrier_ev": 2.678, "hole_barrier_ev": 4.541, "r2scan_gap_at_one_k_point_ev": 2.276}, "mean_of_all_stacks": {"electron_barrier_ev": 2.166, "hole_barrier_ev": 5.052, "percent_with_a_gap": 100.0}, "partly_crystallised": false, "strongest_bragg_peak_of_the_cations": 0.179, "closest_pair_across_without_hydrogen": {"atoms": "Se–O", "angstrom": 3.12}, "hydrogens_on_no_anion": 0, "oxygens_with_two_or_more_hydrogens": 1, "silicons_with_under_four_anions": 0, "quench_ps": 13.8, "structure_from_learned_potential": {"lattice_angstrom": [[11.424, 0.0, 0.0], [-5.712, 9.894, 0.0], [0.0, 0.0, 26.645]], "sites_fractional": [["W", 0.1566, 0.6646, 0.0466], ["Se", 0.8241, 0.3326, 0.9846], ["Se", 0.8223, 0.3317, 0.1097], ["W", 0.3231, 0.9985, 0.047], ["Se", 0.9895, 0.6654, 0.9848], ["Se", 0.9905, 0.665, 0.1096], ["W", 0.158, 0.165, 0.0481], ["Se", 0.8234, 0.8319, 0.9849], ["Se", 0.8221, 0.8307, 0.1096], ["W", 0.3241, 0.4986, 0.0472], ["Se", 0.991, 0.1669, 0.9869], ["Se", 0.9899, 0.1652, 0.1097], ["W", 0.4906, 0.832, 0.0462], ["Se", 0.1569, 0.498, 0.9846], ["Se", 0.1578, 0.4997, 0.1097], ["W", 0.4901, 0.3319, 0.0472], ["Se", 0.1552, 0.9977, 0.9857], ["Se", 0.1567, 0.9975, 0.1101], ["W", 0.656, 0.6645, 0.0469], ["Se", 0.3232, 0.331, 0.985], ["Se", 0.3245, 0.3326, 0.1102], ["W", 0.822, 0.9979, 0.0475], ["Se", 0.4901, 0.6645, 0.9841], ["Se", 0.4904, 0.6664, 0.1093], ["W", 0.6565, 0.1659, 0.0467], ["Se", 0.3231, 0.8319, 0.9841], ["Se", 0.3237, 0.831, 0.1082], ["W", 0.8231, 0.4984, 0.0472], ["Se", 0.4896, 0.1655, 0.9844], ["Se", 0.4898, 0.1648, 0.1095], ["W", 0.9894, 0.8314, 0.0477], ["Se", 0.6567, 0.4982, 0.9845], ["Se", 0.6566, 0.4985, 0.1096], ["W", 0.9901, 0.3336, 0.0477], ["Se", 0.6579, 0.9995, 0.9842], ["Se", 0.6552, 0.9993, 0.1089], ["Si", 0.2812, 0.7838, 0.669], ["Zr", 0.5398, 0.4878, 0.4796], ["Si", 0.486, 0.4676, 0.2809], ["O", 0.8577, 0.1162, 0.3945], ["Si", 0.0362, 0.9172, 0.2685], ["Zr", 0.3538, 0.1212, 0.4668], ["Zr", 0.5961, 0.8134, 0.5166], ["O", 0.1844, 0.9875, 0.2434], ["O", 0.7951, 0.9239, 0.5448], ["O", 0.0608, 0.1406, 0.5077], ["O", 0.3591, 0.2174, 0.5929], ["O", 0.2968, 0.9178, 0.3139], ["Si", 0.6826, 0.1821, 0.6181], ["Si", 0.9773, 0.3727, 0.7338], ["Zr", 0.2487, 0.8292, 0.7962], ["O", 0.3307, 0.6075, 0.386], ["O", 0.0433, 0.3641, 0.6811], ["O", 0.33, 0.0314, 0.7923], ["O", 0.4455, 0.1234, 0.2538], ["Zr", 0.2167, 0.0228, 0.6509], ["O", 0.9187, 0.1582, 0.2295], ["Si", 0.964, 0.1442, 0.2873], ["O", 0.2613, 0.6172, 0.5598], ["O", 0.098, 0.6361, 0.2294], ["O", 0.8319, 0.2413, 0.7486], ["O", 0.9279, 0.8302, 0.226], ["O", 0.6504, 0.8813, 0.8568], ["O", 0.0766, 0.9552, 0.7034], ["O", 0.1966, 0.0571, 0.8738], ["O", 0.1522, 0.1641, 0.6347], ["O", 0.5871, 0.5533, 0.2353], ["Si", 0.684, 0.3563, 0.4357], ["Si", 0.5099, 0.2632, 0.5708], ["O", 0.1663, 0.6411, 0.647], ["O", 0.7293, 0.1876, 0.5599], ["Si", 0.4275, 0.1544, 0.7536], ["O", 0.0133, 0.4501, 0.5882], ["O", 0.4217, 0.7427, 0.4733], ["O", 0.6122, 0.9943, 0.4921], ["O", 0.235, 0.9562, 0.5069], ["Si", 0.9625, 0.3251, 0.6278], ["O", 0.5255, 0.3011, 0.4434], ["O", 0.5887, 0.2108, 0.76], ["O", 0.0757, 0.6061, 0.332], ["O", 0.5831, 0.2438, 0.6182], ["Si", 0.1637, 0.2706, 0.4756], ["Si", 0.594, 0.9492, 0.816], ["O", 0.1649, 0.2508, 0.8328], ["O", 0.954, 0.0418, 0.8795], ["O", 0.0295, 0.2692, 0.3253], ["O", 0.3259, 0.4465, 0.7619], ["O", 0.7262, 0.3714, 0.3771], ["Si", 0.5866, 0.1486, 0.2785], ["Si", 0.1055, 0.8502, 0.5404], ["O", 0.6773, 0.8555, 0.6702], ["O", 0.6801, 0.6964, 0.481], ["O", 0.7021, 0.8978, 0.214], ["O", 0.0247, 0.8164, 0.3142], ["O", 0.8261, 0.5633, 0.3065], ["O", 0.3531, 0.0608, 0.398], ["Si", 0.7266, 0.243, 0.7891], ["O", 0.1967, 0.4128, 0.5003], ["O", 0.2785, 0.4076, 0.5919], ["O", 0.1143, 0.2684, 0.4186], ["Si", 0.3996, 0.9798, 0.3609], ["O", 0.0971, 0.7121, 0.5605], ["O", 0.3343, 0.874, 0.2189], ["O", 0.5605, 0.4092, 0.3171], ["O", 0.8136, 0.2884, 0.6478], ["O", 0.3058, 0.2674, 0.475], ["O", 0.5871, 0.7744, 0.3823], ["O", 0.3732, 0.1089, 0.6976], ["O", 0.6282, 0.6182, 0.8311], ["O", 0.5823, 0.5306, 0.7355], ["O", 0.6376, 0.9342, 0.7592], ["O", 0.0799, 0.9362, 0.5844], ["O", 0.5032, 0.1514, 0.5252], ["Si", 0.702, 0.4139, 0.3222], ["Si", 0.6936, 0.6321, 0.7759], ["O", 0.8799, 0.8581, 0.4023], ["O", 0.5487, 0.0751, 0.3336], ["O", 0.8132, 0.3943, 0.8159], ["O", 0.5683, 0.4039, 0.5437], ["Si", 0.4286, 0.4098, 0.7326], ["O", 0.9894, 0.4035, 0.3986], ["Zr", 0.7699, 0.9168, 0.3669], ["Si", 0.0316, 0.0414, 0.738], ["Si", 0.1791, 0.3232, 0.7784], ["O", 0.9527, 0.1952, 0.6012], ["Si", 0.4728, 0.6152, 0.3728], ["O", 0.3432, 0.3429, 0.2617], ["O", 0.4293, 0.8633, 0.8203], ["Si", 0.7351, 0.8982, 0.7266], ["O", 0.4121, 0.2843, 0.7662], ["Si", 0.9178, 0.5472, 0.7899], ["O", 0.0803, 0.3852, 0.7784], ["O", 0.7203, 0.2549, 0.4651], ["Si", 0.313, 0.9716, 0.2566], ["O", 0.1715, 0.6578, 0.4319], ["Si", 0.9909, 0.2611, 0.3864], ["O", 0.462, 0.5722, 0.314], ["O", 0.8876, 0.0236, 0.7218], ["O", 0.7502, 0.7823, 0.7544], ["O", 0.701, 0.3052, 0.2831], ["O", 0.9623, 0.5062, 0.7374], ["Si", 0.7566, 0.0412, 0.2398], ["Zr", 0.9711, 0.049, 0.57], ["Si", 0.9699, 0.6654, 0.3325], ["O", 0.3856, 0.3725, 0.6739], ["O", 0.3983, 0.8633, 0.3937], ["Zr", 0.8506, 0.7172, 0.4507], ["O", 0.8203, 0.6081, 0.7788], ["Si", 0.5634, 0.8729, 0.6404], ["O", 0.4545, 0.5702, 0.526], ["O", 0.742, 0.5075, 0.4591], ["Si", 0.2997, 0.5054, 0.5443], ["Zr", 0.7305, 0.7479, 0.2394], ["Si", 0.2938, 0.3001, 0.625], ["O", 0.7553, 0.7956, 0.3071], ["O", 0.9779, 0.7984, 0.5029], ["O", 0.6717, 0.1132, 0.8277], ["O", 0.2416, 0.7949, 0.7268], ["O", 0.797, 0.0434, 0.3007], ["O", 0.9528, 0.6381, 0.3952], ["O", 0.4987, 0.519, 0.4091], ["O", 0.2807, 0.8955, 0.6324], ["O", 0.0263, 0.0453, 0.2918], ["Si", 0.0894, 0.0892, 0.8455], ["Si", 0.0556, 0.565, 0.3927], ["Si", 0.6461, 0.1404, 0.5087], ["O", 0.1363, 0.2033, 0.7373], ["O", 0.647, 0.0883, 0.2373], ["O", 0.4259, 0.793, 0.6724], ["O", 0.5373, 0.8113, 0.5851], ["Si", 0.1317, 0.6071, 0.5882], ["O", 0.0593, 0.6663, 0.8154], ["O", 0.6101, 0.0321, 0.6398], ["O", 0.0313, 0.9956, 0.796], ["Si", 0.3365, 0.7218, 0.4244], ["H", 0.344, 0.2608, 0.254], ["H", 0.0946, 0.5849, 0.2589], ["H", 0.258, 0.7816, 0.2179], ["H", 0.0321, 0.5738, 0.206], ["H", 0.6213, 0.6956, 0.842], ["H", 0.747, 0.9324, 0.8631], ["H", 0.9625, 0.0997, 0.9074], ["H", 0.2725, 0.077, 0.8519]]}, "structure_after_r2scan": {"lattice_angstrom": [[11.424, 0.0, 0.0], [-5.712, 9.894, 0.0], [0.0, 0.0, 26.645]], "sites_fractional": [["W", 0.0789, 0.609, 0.0487], ["Se", 0.7464, 0.2767, 0.9867], ["Se", 0.7451, 0.2764, 0.1125], ["W", 0.2458, 0.943, 0.0487], ["Se", 0.9122, 0.6098, 0.9864], ["Se", 0.9131, 0.6091, 0.1121], ["W", 0.0801, 0.1091, 0.0496], ["Se", 0.746, 0.7759, 0.9872], ["Se", 0.7456, 0.7741, 0.1122], ["W", 0.246, 0.4427, 0.0495], ["Se", 0.9113, 0.1102, 0.9887], ["Se", 0.9122, 0.1092, 0.1119], ["W", 0.413, 0.7764, 0.0488], ["Se", 0.0792, 0.442, 0.9866], ["Se", 0.08, 0.444, 0.1123], ["W", 0.4128, 0.2762, 0.0491], ["Se", 0.0783, 0.9423, 0.9865], ["Se", 0.0809, 0.9432, 0.1122], ["W", 0.5787, 0.608, 0.0495], ["Se", 0.2456, 0.2761, 0.9866], ["Se", 0.2466, 0.276, 0.1123], ["W", 0.7439, 0.9415, 0.05], ["Se", 0.4128, 0.6087, 0.9865], ["Se", 0.4127, 0.61, 0.1121], ["W", 0.5795, 0.1094, 0.0493], ["Se", 0.2459, 0.7761, 0.9859], ["Se", 0.2454, 0.7757, 0.1107], ["W", 0.7456, 0.4429, 0.0493], ["Se", 0.4134, 0.1098, 0.9863], ["Se", 0.4122, 0.1092, 0.1117], ["W", 0.9137, 0.7764, 0.0497], ["Se", 0.5794, 0.4428, 0.9863], ["Se", 0.5787, 0.4415, 0.1121], ["W", 0.9125, 0.2779, 0.05], ["Se", 0.5799, 0.9432, 0.9863], ["Se", 0.5775, 0.9424, 0.1121], ["Si", 0.2998, 0.7973, 0.669], ["Zr", 0.5544, 0.4993, 0.4791], ["Si", 0.5056, 0.4864, 0.2806], ["O", 0.879, 0.1314, 0.3943], ["Si", 0.0551, 0.9336, 0.2681], ["Zr", 0.3693, 0.1361, 0.4655], ["Zr", 0.6149, 0.8282, 0.5146], ["O", 0.2027, 0.0032, 0.2425], ["O", 0.8157, 0.9402, 0.5418], ["O", 0.0831, 0.1532, 0.5069], ["O", 0.3747, 0.2287, 0.5915], ["O", 0.3163, 0.9327, 0.3118], ["Si", 0.6992, 0.1939, 0.6171], ["Si", 0.9946, 0.3823, 0.7329], ["Zr", 0.2678, 0.8408, 0.7971], ["O", 0.3484, 0.624, 0.386], ["O", 0.0605, 0.3746, 0.6798], ["O", 0.3461, 0.0419, 0.7928], ["O", 0.4643, 0.1421, 0.2532], ["Zr", 0.2335, 0.0335, 0.6513], ["O", 0.9421, 0.1812, 0.2307], ["Si", 0.985, 0.1623, 0.2879], ["O", 0.2817, 0.6325, 0.5615], ["O", 0.1429, 0.6441, 0.2301], ["O", 0.8482, 0.2513, 0.7465], ["O", 0.9458, 0.8462, 0.226], ["O", 0.6718, 0.8909, 0.8546], ["O", 0.0924, 0.9642, 0.7031], ["O", 0.2086, 0.0658, 0.8773], ["O", 0.1683, 0.1747, 0.6341], ["O", 0.6061, 0.5719, 0.2351], ["Si", 0.701, 0.3706, 0.4346], ["Si", 0.5256, 0.2742, 0.5697], ["O", 0.1815, 0.6552, 0.6474], ["O", 0.7445, 0.1989, 0.5588], ["Si", 0.4439, 0.1639, 0.7541], ["O", 0.0317, 0.4648, 0.5875], ["O", 0.4381, 0.7582, 0.4732], ["O", 0.6313, 0.0094, 0.4894], ["O", 0.2519, 0.9716, 0.5062], ["Si", 0.9802, 0.3385, 0.6265], ["O", 0.5418, 0.3131, 0.4423], ["O", 0.6048, 0.2191, 0.76], ["O", 0.0962, 0.6239, 0.3327], ["O", 0.5976, 0.2535, 0.6172], ["Si", 0.1834, 0.2872, 0.4761], ["Si", 0.6143, 0.9601, 0.8152], ["O", 0.1854, 0.2611, 0.832], ["O", 0.9688, 0.0559, 0.878], ["O", 0.052, 0.2871, 0.326], ["O", 0.3432, 0.4565, 0.7608], ["O", 0.7442, 0.3868, 0.3764], ["Si", 0.6048, 0.1665, 0.2779], ["Si", 0.1231, 0.8639, 0.5398], ["O", 0.6966, 0.8684, 0.669], ["O", 0.6959, 0.7089, 0.4804], ["O", 0.7266, 0.9224, 0.2127], ["O", 0.0441, 0.833, 0.314], ["O", 0.846, 0.5805, 0.3067], ["O", 0.3671, 0.0741, 0.3969], ["Si", 0.7445, 0.2527, 0.7881], ["O", 0.2104, 0.4262, 0.5018], ["O", 0.2971, 0.4209, 0.5924], ["O", 0.1347, 0.2855, 0.4191], ["Si", 0.4163, 0.9951, 0.3594], ["O", 0.117, 0.7267, 0.5596], ["O", 0.3589, 0.896, 0.2163], ["O", 0.5801, 0.4282, 0.3171], ["O", 0.8309, 0.302, 0.646], ["O", 0.3284, 0.2892, 0.4757], ["O", 0.6067, 0.7885, 0.3835], ["O", 0.3895, 0.1192, 0.6978], ["O", 0.6447, 0.6257, 0.8294], ["O", 0.6007, 0.539, 0.7341], ["O", 0.654, 0.945, 0.7576], ["O", 0.0972, 0.9485, 0.5841], ["O", 0.519, 0.1633, 0.5236], ["Si", 0.721, 0.4315, 0.3215], ["Si", 0.7117, 0.6417, 0.7745], ["O", 0.8979, 0.8705, 0.4007], ["O", 0.5661, 0.0935, 0.3333], ["O", 0.8316, 0.4045, 0.8144], ["O", 0.5854, 0.4151, 0.5427], ["Si", 0.4465, 0.4192, 0.7323], ["O", 0.008, 0.4193, 0.399], ["Zr", 0.7883, 0.9307, 0.3655], ["Si", 0.0493, 0.0509, 0.7386], ["Si", 0.1972, 0.3321, 0.7778], ["O", 0.9708, 0.2095, 0.599], ["Si", 0.4903, 0.6306, 0.373], ["O", 0.3614, 0.3627, 0.2619], ["O", 0.4495, 0.8758, 0.8198], ["Si", 0.7525, 0.9089, 0.7259], ["O", 0.4293, 0.2945, 0.7664], ["Si", 0.9362, 0.5576, 0.7886], ["O", 0.0963, 0.3919, 0.7774], ["O", 0.7388, 0.2708, 0.4645], ["Si", 0.3333, 0.9892, 0.2546], ["O", 0.1891, 0.6745, 0.4322], ["Si", 0.0109, 0.2773, 0.3867], ["O", 0.4798, 0.5893, 0.3142], ["O", 0.9056, 0.0341, 0.7222], ["O", 0.7659, 0.7915, 0.7531], ["O", 0.7195, 0.323, 0.2824], ["O", 0.9809, 0.5165, 0.7361], ["Si", 0.7796, 0.0636, 0.2395], ["Zr", 0.9899, 0.062, 0.5692], ["Si", 0.9896, 0.6821, 0.3324], ["O", 0.4032, 0.3805, 0.6735], ["O", 0.4152, 0.8789, 0.3927], ["Zr", 0.8667, 0.7314, 0.4501], ["O", 0.8396, 0.6194, 0.7771], ["Si", 0.5822, 0.8853, 0.6394], ["O", 0.4701, 0.5823, 0.5252], ["O", 0.7571, 0.5213, 0.4581], ["Si", 0.3171, 0.5192, 0.5451], ["Zr", 0.7484, 0.7673, 0.236], ["Si", 0.3102, 0.3107, 0.6247], ["O", 0.7711, 0.8141, 0.3048], ["O", 0.995, 0.8115, 0.5023], ["O", 0.6928, 0.1239, 0.8268], ["O", 0.2637, 0.8115, 0.7268], ["O", 0.8175, 0.0628, 0.3008], ["O", 0.9704, 0.6536, 0.3952], ["O", 0.513, 0.5314, 0.409], ["O", 0.2999, 0.9088, 0.6317], ["O", 0.0446, 0.0608, 0.2923], ["Si", 0.1067, 0.1003, 0.8463], ["Si", 0.0735, 0.5809, 0.393], ["Si", 0.6628, 0.1538, 0.5072], ["O", 0.1547, 0.2126, 0.7364], ["O", 0.6672, 0.1067, 0.2376], ["O", 0.4433, 0.803, 0.6704], ["O", 0.5599, 0.8273, 0.5835], ["Si", 0.15, 0.6219, 0.5885], ["O", 0.0776, 0.6752, 0.8143], ["O", 0.6287, 0.0449, 0.6396], ["O", 0.0512, 0.0065, 0.7965], ["Si", 0.3537, 0.7384, 0.4241], ["H", 0.362, 0.2842, 0.249], ["H", 0.1453, 0.6041, 0.2619], ["H", 0.2892, 0.8001, 0.2167], ["H", 0.1047, 0.5716, 0.2059], ["H", 0.6422, 0.704, 0.842], ["H", 0.768, 0.9434, 0.8619], ["H", 0.971, 0.1091, 0.9065], ["H", 0.2907, 0.0921, 0.8583]]}, "definitions": "The barrier for holes is the channel's valence edge less the insulator's, and that for electrons is the insulator's conduction edge less the channel's. By our own rule, the glass's valence edge passes over one filled level for every 20 anions, which in oxides usually puts it 0.2 to 0.7 eV under the highest, and with nitrogen can put it further. Its conduction edge passes over up to as many empty levels that are spread over fewer than ten atoms.", "run_times": ["r²SCAN and HSE06 on the channel in our DFT code, 2 runs (3 to 12 atoms): 24 to 45 s each on 16 vCPUs (AMD EPYC, Intel Xeon).", "melt, quench and vibrations of the glass with PET-MAD, 6 runs (105 atoms): 2,096 to 2,919 s each on 4 vCPUs (AMD EPYC).", "r²SCAN relaxation of the glass in our DFT code, 6 runs (105 atoms): 147 to 298 s each on 16 vCPUs (AMD EPYC, Intel Xeon).", "levels of the glass in our DFT code, once with HSE06 and twice with dielectric-dependent PBE0, 6 runs (105 atoms): 172 to 448 s each on 16 vCPUs (AMD EPYC, Intel Xeon).", "melt and quench of the film with PET-MAD, 16 runs (147 atoms): 1,331 to 2,833 s each on 4 vCPUs (AMD EPYC, Intel Xeon).", "relaxation of the sheet on the film with PET-MAD and D3, 16 runs (183 atoms): 484 to 774 s each on 4 vCPUs (AMD EPYC).", "r²SCAN+rVV10 relaxation of the stack in our DFT code, 16 runs (183 atoms): 76 to 252 s each on 16 vCPUs (AMD EPYC, Intel Xeon)."]}